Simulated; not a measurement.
{"formula": "VCo4Ni2", "space_group": "P1", "property": "electric field gradients and quadrupole couplings", "method": {"name": "r²SCAN", "program": "our DFT code", "known_error": "In our tests on 74 crystals, none a known magnet or with a U, 83 quadrupole couplings lay typically 10% from the measured ones, but small ones can be far off, and in four salts with nearly degenerate d orbitals Fe's Mössbauer splittings were mostly 1.6 to 3 times too large."}, "notes": ["The gradients are for atoms at rest. Vzz is the tensor's principal value of largest size. A coupling is the size of eQVzz/h, for the isotope's tabulated quadrupole moment Q (Stone, IAEA, INDC(NDS)-0833, 2021). A site's number counts its element's sites in the structure's order.", "The gradient at Ni1, Ni2, Ni3 and Ni4 is less sure than the known error says. In our repeats of gradients over 0.3 × 10²¹ V/m² that passed our other checks, our DFT code's and VASP's sizes differed by over a quarter at 17 of 48 sites of Ni and 12 of 44 of Ir, against 4% of all others.", "The gradients are those of the magnetic state, whose order, uneven filling of the orbitals or slight distortion can give a site a gradient or an asymmetry that the structure's symmetry forbids. Where it makes a site's atoms differ, the largest is given. An NQR line leaves out the hyperfine field of that order, which would split it.", "The remaining notes are on the crystal's structure and ground state.", "r²SCAN puts the magnetic metals Cr, Fe and Co too low in energy beside many of their compounds, so one that has been made can seem unstable, most of all where that element is among its competing phases.", "r²SCAN can give a metal moments that are too large, or that the real one lacks, and can choose the wrong order."], "caution": "Some of these results are doubtful; see the notes after them.", "values": {"sites": {"V1": {"Vzz_1e21_V_per_m2": -1.2, "asymmetry": 0.2, "Vzz_axis": "at 40° to its shortest bond (to Ni)", "isotope": "51V", "quadrupole_coupling_size_MHz": 1.51, "highest_NQR_line_MHz": 0.323}, "V2": {"Vzz_1e21_V_per_m2": -1.15, "asymmetry": 0.38, "Vzz_axis": "at 90° to its shortest bond (to Ni)", "isotope": "51V", "quadrupole_coupling_size_MHz": 1.44, "highest_NQR_line_MHz": 0.305}, "Co1": {"Vzz_1e21_V_per_m2": 1.39, "asymmetry": 0.19, "isotope": "59Co", "quadrupole_coupling_size_MHz": 14.1, "highest_NQR_line_MHz": 3.01}, "Co2": {"Vzz_1e21_V_per_m2": 2.91, "asymmetry": 0.15, "isotope": "59Co", "quadrupole_coupling_size_MHz": 29.5, "highest_NQR_line_MHz": 6.31}, "Co3": {"Vzz_1e21_V_per_m2": -1.67, "asymmetry": 0.47, "isotope": "59Co", "quadrupole_coupling_size_MHz": 17.0, "highest_NQR_line_MHz": 3.56}, "Co4": {"Vzz_1e21_V_per_m2": -2.75, "asymmetry": 0.51, "isotope": "59Co", "quadrupole_coupling_size_MHz": 27.9, "highest_NQR_line_MHz": 5.81}, "Co5": {"Vzz_1e21_V_per_m2": -3.67, "asymmetry": 0.59, "isotope": "59Co", "quadrupole_coupling_size_MHz": 37.3, "highest_NQR_line_MHz": 7.69}, "Co6": {"Vzz_1e21_V_per_m2": 0.57, "asymmetry": 0.68, "isotope": "59Co", "quadrupole_coupling_size_MHz": 5.79, "highest_NQR_line_MHz": 1.18}, "Co7": {"Vzz_1e21_V_per_m2": -1.32, "asymmetry": 0.98, "isotope": "59Co", "quadrupole_coupling_size_MHz": 13.4, "highest_NQR_line_MHz": 2.57}, "Co8": {"Vzz_1e21_V_per_m2": -1.13, "asymmetry": 0.96, "isotope": "59Co", "quadrupole_coupling_size_MHz": 11.5, "highest_NQR_line_MHz": 2.22}, "Ni1": {"Vzz_1e21_V_per_m2": 1.27, "asymmetry": 0.89, "isotope": "61Ni", "quadrupole_coupling_size_MHz": 4.99, "highest_NQR_line_MHz": 2.8}, "Ni2": {"Vzz_1e21_V_per_m2": 2.67, "asymmetry": 0.2, "isotope": "61Ni", "quadrupole_coupling_size_MHz": 10.4, "highest_NQR_line_MHz": 5.26}, "Ni3": {"Vzz_1e21_V_per_m2": 0.94, "asymmetry": 0.64, "isotope": "61Ni", "quadrupole_coupling_size_MHz": 3.67, "highest_NQR_line_MHz": 1.96}, "Ni4": {"Vzz_1e21_V_per_m2": 2.79, "asymmetry": 0.49, "isotope": "61Ni", "quadrupole_coupling_size_MHz": 10.9, "highest_NQR_line_MHz": 5.67}}}, "structure": {"cell": {"a": 4.947, "b": 5.61, "c": 6.099, "alpha": 111.97, "beta": 89.88, "gamma": 102.6}, "sites": [["V", "1a", 0, 0, 0], ["V", "1a", 0.4228, 0.7184, 0.5872], ["Co", "1a", 0.0645, 0.286, 0.438], ["Co", "1a", 0.1341, 0.5724, 0.8686], ["Co", "1a", 0.2165, 0.8625, 0.2917], ["Co", "1a", 0.3632, 0.4349, 0.1498], ["Co", "1a", 0.5, 0.0064, 0.0158], ["Co", "1a", 0.5746, 0.2872, 0.4323], ["Co", "1a", 0.6383, 0.5688, 0.8658], ["Co", "1a", 0.8586, 0.4351, 0.1518], ["Ni", "1a", 0.2816, 0.1444, 0.7193], ["Ni", "1a", 0.7138, 0.8594, 0.2934], ["Ni", "1a", 0.7817, 0.1455, 0.7205], ["Ni", "1a", 0.9257, 0.7165, 0.5755]], "relaxed_in": "r²SCAN", "starting_structure": "a calculated one from the Alexandria database"}, "ground_state": {"method": "r²SCAN", "program": "our DFT code", "energy_above_hull_meV_per_atom": 83, "magnetic_order": "ferrimagnetic"}, "notes_on_the_results": {"notes": ["By Löwdin's projections, V1's d orbitals hold 3.97 electrons, and dxy + dx²−y² − (dxz + dyz)/2 − dz² is −0.06, with z along the axis of Vzz; V2's d orbitals hold 3.97 electrons, and dxy + dx²−y² − (dxz + dyz)/2 − dz² is −0.05, with z along the axis of Vzz. These counts move charge from anions to cations, so they compare only between sites with like neighbours, and to about 0.03 electron. A positive imbalance makes Vzz more positive, but uneven p orbitals, which aren't counted, often outweigh it.", "At Co1, Co2, Co3, Co4, Co5, Co6, Co7, Co8, Ni1, Ni2, Ni3 and Ni4, a coarser mesh of k-points may change the gradient by up to a quarter, or by 0.04 × 10²¹ V/m² where it is small.", "Where the asymmetry is near 1, Vzz's sign and axis say little."]}, "run_times": {"this_property": ["Our DFT code, r²SCAN single point with electric field gradients, 2 runs (14 atoms, spin-polarised): 5.6 min (560 k-points) and 15 min (1,320 k-points) on 16 vCPUs (Intel Xeon).", "Our DFT code, r²SCAN single point (14 atoms, 560 k-points, spin-polarised): 12 min on 16 vCPUs (Intel Xeon).", "Together these used 8.7 vCPU-hours."]}}